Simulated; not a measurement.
{"formula": "NiV(PO4)2", "space_group": "P2_1/m", "property": "relaxed structure and formation energy", "method": {"name": "r²SCAN+U (U = 2.4 eV on Ni and 1 eV on V)", "program": "dft", "known_error": "On oxides and halides with a U in our tests, it missed measured formation enthalpies by 0.03 eV per atom and volumes by 1% on average. Its competing phases and elements may have used any of our builds. Put on one zero, their energies agreed within 0.13 meV per atom in nine of ten, but about one magnetic run in fifty ended in another state."}, "notes": ["A learned potential took the relaxation's first steps, and DFT finished it. No distortion of lower symmetry was looked for, except any that an order of spins or orbitals brings, so the crystal may be unstable against one.", "The hull is built from a list of measured and predicted phases of these elements, in the same method. Most of those were relaxed by a learned potential and then loosely by DFT, which in a few left the potential's cell as it was.", "The energies of the metals with a U, and of O₂, F₂ and Cl₂, each have a shift that is fitted to measured formation enthalpies.", "A label such as P1 counts that element's sites, in the structure's order.", "The formation energy is relative to Ni's fitted energy, V's fitted energy, black P (measured enthalpies usually start from red P or else from white P, which lies higher) and O₂'s fitted energy.", "Its gap is called direct or indirect in the zone of the magnetic cell, which is twice as large as the crystal's primitive cell and folds its bands.", "In our tests on oxides, the gap in r²SCAN with a U missed measured ones by 0.5 eV on average, and was about as often too wide as too narrow.", "r²SCAN+U can choose the wrong magnetic order, or give one to a crystal that really has none."], "caution": "Some of these results are doubtful; see the notes after them.", "values": {"formation_energy_eV_per_atom": -2.269, "energy_above_hull_meV_per_atom": 45, "band_gap_eV": 1.39, "gap_is_direct": false, "least_direct_gap_eV": 1.46, "density_g_per_cm3": 3.73, "volume_Å3_per_atom": 11.13, "magnetic_order": "antiferromagnetic", "kind_of_order_is_decided_in_this_method": true, "net_moment_μB_per_formula_unit": 0.0, "dimensions_of_bonding": 3, "is_polar": false, "nearest_neighbours_Å": {"P–O": 1.48, "V–O": 1.8, "Ni–O": 1.96}, "neighbours": {"Ni": "6 O at 1.96 to 2.16 Å [NiO₆ octahedron, uneven bonds, angles 68 to 109°]", "V": "6 O at 1.80 to 2.06 Å [VO₆ octahedron, uneven bonds, angles 72 to 108°]", "P1 and P2": "4 O at 1.48 to 1.58 Å", "O1 and O3": "1 P at 1.54 to 1.58 Å and 1 V at 1.80 to 1.84 Å (P–O–V 138 to 149°)", "O2 and O4": "1 P at 1.48 to 1.49 Å and 1 Ni at 1.96 to 1.99 Å (P–O–Ni 129 to 142°)", "O5 and O6": "1 P at 1.55 to 1.57 Å, 1 V at 1.99 to 2.06 Å and 1 Ni at 2.10 to 2.16 Å"}, "shortest_distances_of_other_pairs_Å": {"Ni–V": 3.7}, "lowest_mixture_of_other_formulas": [{"formula": "Ni(VO)2(PO4)2", "space_group": "P2_1/c", "share_of_atoms": 0.417, "formation_energy_eV_per_atom": -2.372, "structure_is_from": "the Materials Project"}, {"formula": "Ni2P2O7", "space_group": "P2_1/c", "share_of_atoms": 0.306, "formation_energy_eV_per_atom": -2.1, "structure_is_from": "the Materials Project"}, {"formula": "VP2O7", "space_group": "P-1", "share_of_atoms": 0.278, "formation_energy_eV_per_atom": -2.462, "structure_is_from": "Alexandria"}], "energy_above_that_mixture_meV_per_atom": 45}, "structure": {"cell": {"a": 4.769, "b": 5.768, "c": 9.713, "beta": 88.18}, "sites": [["Ni", "2e", 0.0543, 0.25, 0.232], ["V", "2e", 0.4678, 0.25, 0.7285], ["P", "2e", 0.5907, 0.25, 0.4069], ["P", "2e", 0.8776, 0.25, 0.9073], ["O", "2e", 0.1918, 0.25, 0.8649], ["O", "2e", 0.2793, 0.25, 0.3969], ["O", "2e", 0.6572, 0.25, 0.5653], ["O", "2e", 0.8391, 0.25, 0.0596], ["O", "4f", 0.2766, 0.5464, 0.1671], ["O", "4f", 0.2586, 0.539, 0.6613]], "relaxed_in": "r²SCAN+U (U = 2.4 eV on Ni and 1 eV on V)", "before_relaxation": {"source": "a calculated one from the Materials Project", "space_group": "P2_1/m", "cell": {"a": 4.804, "b": 5.827, "c": 9.923, "beta": 90.98}, "sites": [["Ni", "2e", 0.0505, 0.25, 0.226], ["V", "2e", 0.4502, 0.25, 0.7218], ["P", "2e", 0.5781, 0.25, 0.4101], ["P", "2e", 0.89, 0.25, 0.9032], ["O", "2e", 0.2043, 0.25, 0.8723], ["O", "2e", 0.2659, 0.25, 0.3968], ["O", "2e", 0.6769, 0.25, 0.5589], ["O", "2e", 0.8421, 0.25, 0.0524], ["O", "4f", 0.2662, 0.5485, 0.1745], ["O", "4f", 0.2812, 0.5396, 0.6662]]}}, "notes_on_the_results": {"notes": ["Through its 6 O, Ni shares an edge with 1 P, and corners with 4 V and 4 P. Through its 6 O, V shares an edge with 1 P, and corners with 4 Ni and 4 P. Through its 4 O, P1 shares an edge with 1 Ni, and corners with 1 Ni and 3 V. Through its 4 O, P2 shares an edge with 1 V, and corners with 3 Ni and 1 V.", "No other structure of this formula was found to lie lower.", "Occupations of the d shells' natural orbitals, out of 1 for each spin, with U = 2.4 eV on Ni and 1 eV on V: Ni, majority 1.00 × 3, 0.99 × 2 and minority 1.00 × 2, 0.99, 0.13, 0.10; V, majority 0.99, 0.32, 0.26, 0.25, 0.24 and minority 0.28, 0.26, 0.20, 0.18, 0.10.", "The electrons with a U may settle in several states, and this is the lowest that a search found in this cell."]}, "run_times": {"relaxation_and_ground_state": ["The learned potential PET-OMat, first guess at the structure, which DFT may not use (24 atoms): 11 s on 4 vCPUs (AMD EPYC).", "r²SCAN+U single point, 10 runs (24 atoms): from 12 s (36 k-points, light settings) to 31 s (36 k-points, spin-polarised, light settings) on 4 vCPUs (AMD EPYC), summing to 3.9 min.", "r²SCAN+U single point, 25 runs (spin-polarised): from 11 s (48 atoms, 16 k-points, light settings) to 37 s (48 atoms, 72 k-points) on 16 vCPUs (AMD EPYC), summing to 6.0 min.", "r²SCAN+U search for the lowest filling of the orbitals, 2 runs (spin-polarised, light settings): 40 s (48 atoms, 8 k-points) and 92 s (24 atoms, 12 k-points) on 4 vCPUs (AMD EPYC).", "r²SCAN+U relaxation, 2 runs (24 atoms, 36 k-points, spin-polarised, 8 steps): 18 to 22 s each on 16 vCPUs (AMD EPYC).", "r²SCAN+U single point with band energies, 3 runs (48 atoms, 72 k-points, spin-polarised): from 37 s (bands at 15 k-points) to 67 s (bands at 68 k-points) on 16 vCPUs (AMD EPYC), summing to 2.6 min.", "Together these used 2.9 vCPU-hours."]}}